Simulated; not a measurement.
{"formula": "Zn3FeCr8S16", "space_group": "R3m", "property": "phonon spectrum", "method": {"name": "harmonic phonons by finite displacements in r²SCAN", "program": "The DFT code for the forces and phonopy 4.13 for the interpolation, with our own scripts for the force constants and sums", "known_error": "In our tests of r²SCAN on magnetic insulators, mostly with a U, the highest optical frequency at Γ, without any longitudinal shift, was typically 1% from the measured one and at worst 35% (17 crystals), and the entropy, which lacks the spins' part, up to 22% too low (4)."}, "notes": ["The force constants are from frozen waves at 6 distinct wavevectors, on a superlattice that is at least 14 Å across.", "Its magnetic state has less symmetry than its space group, as has any distortion that comes with it, which can split modes, and where it makes two kinds of one named point, the softer is listed.", "The LO–TO splitting is from Born charges and ε∞ found by perturbation theory with PBEsol+U, on the crystal as relaxed in PBEsol+U, with a U of 2.8 eV on Cr and 3.5 eV on Fe, so the longitudinal modes and the highest frequency are less sure than the rest.", "The sums over the modes are given whether or not the crystal survives to each temperature, and leave out anharmonicity, thermal expansion and the spins' part.", "But for a few atoms, the crystal's cell is nearly 2 copies of a smaller one.", "The smaller cell's bands and phonon branches are folded into this one's zone, so a gap may be direct, or a state or mode lie at Γ, only by that folding.", "The forces are those of its calculated ferrimagnetic order at 0 K.", "An instability between the calculated wavevectors could be missed, as could a weak one to a uniform strain.", "The Debye temperature is that of a Debye spectrum with the same mean frequency, and can lie far from the usual one, which rests on the sound waves.", "The dispersion's lines are in the reciprocal axes of the conventional cell, and run from Γ up to the wave that doubles the primitive cell. A point with * is interpolated, which is least sure for the lowest branches, and can make a real mode imaginary. At ζ = 0 the longitudinal modes have their shift for that direction. The moments make some equivalent directions unlike. Each line is only one of those, and its indices don't say which.", "Wavevectors q are in the reciprocal axes of the conventional cell.", "The remaining notes are on the crystal's structure and ground state.", "r²SCAN's large moments can open a gap in a chalcogenide or pnictide of Fe, Co or Ni that is really a metal, as FeSe is, though a real gap may also be over twice as wide.", "r²SCAN can choose the wrong magnetic order, or give one to a crystal that really has none."], "caution": "The crystal's structure or ground state is in some doubt; see the notes after the results.", "structure": {"cell": {"a": 7.061, "c": 34.628}, "sites": [["Zn", "3a", 0, 0, 0], ["Zn", "3a", 0, 0, 0.1253], ["Zn", "3a", 0, 0, 0.5002], ["Fe", "3a", 0, 0, 0.6249], ["Cr", "3a", 0, 0, 0.3125], ["Cr", "3a", 0, 0, 0.8125], ["Cr", "9b", 0.167, 0.833, 0.3959], ["Cr", "9b", 0.167, 0.833, 0.8961], ["S", "3a", 0, 0, 0.1924], ["S", "3a", 0, 0, 0.4331], ["S", "3a", 0, 0, 0.6915], ["S", "3a", 0, 0, 0.9328], ["S", "9b", 0.1544, 0.8456, 0.7693], ["S", "9b", 0.1547, 0.8453, 0.2695], ["S", "9b", 0.1791, 0.8209, 0.0224], ["S", "9b", 0.1796, 0.8204, 0.5226]], "relaxed_in": "r²SCAN", "starting_structure": "a calculated one from the Materials Project"}, "values": {"has_imaginary_modes": false, "highest_frequency_cm-1": 399, "optical_frequencies_at_gamma_cm-1": [76, 78, 98, 100, 115, 115, 124, 129, 130, 130, 131, 134, 138, 139, 140, 140, 140, 148, 173, 178, 180, 183, 187, 189, 200, 204, 223, 224, 242, 243, 244, 249, 252, 252, 255, 256, 256, 257, 260, 263, 281, 282, 285, 285, 289, 290, 292, 293, 294, 299, 299, 301, 302, 304, 306, 306, 308, 308, 318, 322, 322, 326, 326, 328, 332, 346, 348, 348, 348, 350, 356, 356, 361, 368, 370, 374, 376, 378, 381, 387, 399], "frequencies_at_zone_boundary_cm-1": {"q = (0, 0, 3/2)": [45, 46, 46, 47, 89, 92, 115, 116, 118, 119, 121, 121, 130, 133, 134, 135, 136, 136, 138, 146, 154, 155, 157, 160, 195, 197, 204, 204, 223, 224, 234, 236, 237, 240, 247, 252, 253, 254, 254, 256, 257, 266, 268, 272, 272, 278, 291, 291, 293, 293, 296, 298, 299, 300, 301, 302, 303, 304, 306, 307, 309, 314, 321, 322, 326, 328, 338, 343, 347, 348, 348, 348, 355, 360, 360, 361, 366, 369, 374, 376, 381, 383, 393, 398], "q = (0, 1/2, 1)": [76, 76, 92, 93, 97, 99, 107, 108, 125, 125, 129, 130, 130, 132, 135, 135, 149, 169, 171, 171, 173, 174, 175, 177, 178, 179, 181, 186, 187, 200, 201, 223, 233, 233, 237, 253, 254, 257, 257, 260, 271, 278, 279, 281, 283, 284, 286, 287, 288, 290, 290, 291, 299, 299, 300, 302, 305, 305, 307, 309, 319, 321, 323, 324, 328, 328, 337, 342, 342, 342, 349, 349, 358, 358, 359, 361, 363, 367, 368, 371, 371, 372, 381, 396], "q = (1/2, 0, 1/2)": [81, 84, 90, 91, 105, 107, 108, 111, 124, 125, 126, 129, 132, 133, 133, 141, 144, 147, 151, 156, 170, 172, 173, 176, 184, 188, 192, 192, 196, 206, 215, 220, 223, 231, 246, 250, 254, 257, 260, 262, 264, 270, 274, 279, 279, 285, 287, 289, 290, 290, 293, 298, 298, 300, 300, 303, 304, 305, 306, 308, 320, 322, 323, 324, 328, 332, 337, 339, 343, 346, 348, 349, 354, 357, 360, 362, 365, 365, 367, 367, 376, 378, 383, 388]}, "dispersion_cm-1": {"(ζ, 0, 0)": {"ζ = 0": [0, 0, 0, 76, 78, 98, 99, 115, 116, 124, 129, 130, 131, 131, 134, 138, 139, 140, 140, 141, 148, 173, 177, 180, 183, 187, 189, 200, 203, 223, 224, 242, 243, 244, 249, 252, 252, 255, 256, 257, 257, 261, 263, 281, 283, 285, 285, 289, 290, 292, 293, 294, 299, 299, 301, 302, 304, 306, 306, 308, 308, 318, 322, 324, 326, 328, 332, 340, 346, 348, 348, 349, 350, 356, 358, 361, 368, 371, 374, 376, 381, 387, 387, 399], "ζ = 3/4*": [58, 59, 73, 83, 97, 104, 115, 117, 121, 122, 123, 128, 128, 130, 134, 135, 140, 143, 148, 151, 153, 155, 157, 181, 185, 191, 200, 203, 214, 217, 222, 226, 228, 232, 245, 249, 255, 255, 258, 260, 264, 266, 268, 270, 275, 282, 286, 291, 292, 294, 296, 297, 299, 300, 302, 302, 303, 304, 306, 307, 313, 320, 323, 325, 326, 328, 339, 344, 345, 347, 349, 352, 354, 355, 357, 362, 366, 369, 371, 375, 377, 378, 387, 393], "ζ = 3/2": [77, 78, 92, 93, 98, 100, 107, 109, 119, 122, 128, 130, 130, 132, 135, 137, 150, 171, 172, 173, 174, 175, 178, 178, 179, 181, 184, 187, 189, 198, 199, 211, 226, 234, 234, 253, 254, 256, 256, 260, 263, 279, 280, 281, 282, 284, 287, 288, 288, 289, 290, 291, 299, 300, 302, 303, 304, 305, 307, 308, 320, 323, 324, 325, 328, 330, 338, 341, 342, 345, 347, 349, 356, 358, 360, 361, 363, 366, 367, 370, 371, 374, 380, 399]}, "(ζ, ζ, 0)": {"ζ = 0": [0, 0, 0, 76, 78, 98, 99, 115, 115, 124, 129, 130, 131, 131, 134, 138, 139, 140, 140, 141, 148, 173, 178, 180, 183, 187, 189, 200, 203, 223, 224, 242, 243, 244, 249, 252, 252, 255, 256, 256, 257, 261, 263, 281, 283, 285, 285, 289, 290, 292, 293, 294, 299, 299, 301, 302, 304, 306, 306, 308, 309, 318, 322, 323, 326, 328, 331, 342, 346, 348, 348, 349, 350, 356, 358, 361, 369, 373, 375, 377, 381, 384, 387, 399], "ζ = 1/3*": [92, 93, 97, 102, 103, 104, 106, 111, 119, 123, 126, 128, 131, 132, 134, 141, 148, 149, 162, 165, 168, 170, 174, 180, 182, 187, 191, 198, 200, 204, 207, 212, 215, 224, 239, 243, 255, 257, 261, 263, 265, 271, 276, 278, 280, 283, 285, 290, 291, 292, 293, 295, 298, 301, 302, 304, 305, 305, 307, 308, 319, 323, 324, 325, 331, 334, 338, 340, 346, 347, 348, 350, 351, 353, 355, 357, 363, 367, 368, 372, 375, 376, 382, 389], "ζ = 1/2": [77, 78, 92, 93, 98, 100, 107, 109, 119, 122, 128, 130, 130, 132, 135, 137, 150, 171, 172, 173, 174, 175, 178, 178, 179, 181, 184, 187, 189, 198, 199, 211, 226, 234, 234, 253, 254, 256, 256, 260, 263, 279, 280, 281, 282, 284, 287, 288, 288, 289, 290, 291, 299, 300, 302, 303, 304, 305, 307, 308, 320, 323, 324, 325, 328, 330, 338, 341, 342, 345, 347, 349, 356, 358, 360, 361, 363, 366, 367, 370, 371, 374, 380, 399]}, "(0, 0, ζ)": {"ζ = 0": [0, 0, 0, 76, 78, 98, 99, 115, 115, 126, 130, 130, 131, 131, 135, 138, 139, 140, 140, 140, 148, 173, 178, 180, 183, 187, 189, 200, 204, 223, 224, 242, 243, 244, 249, 252, 253, 255, 255, 256, 257, 261, 263, 281, 282, 285, 285, 289, 290, 292, 293, 294, 299, 299, 301, 302, 304, 306, 306, 308, 308, 322, 322, 324, 326, 327, 331, 341, 346, 348, 348, 349, 350, 356, 356, 362, 368, 370, 376, 378, 381, 385, 387, 399], "ζ = 3/4*": [23, 24, 47, 65, 66, 107, 108, 115, 115, 123, 128, 128, 130, 131, 133, 135, 136, 138, 142, 146, 146, 152, 168, 170, 192, 195, 201, 203, 211, 223, 224, 240, 240, 245, 249, 252, 252, 255, 256, 256, 258, 261, 264, 276, 277, 283, 289, 290, 291, 292, 293, 298, 298, 301, 301, 302, 304, 305, 306, 307, 308, 318, 321, 322, 326, 328, 335, 342, 347, 348, 348, 349, 351, 358, 358, 361, 368, 369, 376, 376, 381, 383, 390, 399], "ζ = 3/2": [45, 46, 46, 47, 89, 92, 115, 116, 118, 119, 121, 121, 130, 133, 134, 135, 136, 136, 138, 146, 154, 155, 157, 160, 195, 197, 204, 204, 223, 224, 234, 236, 237, 240, 247, 252, 253, 254, 254, 256, 257, 266, 268, 272, 272, 278, 291, 291, 293, 293, 296, 298, 299, 300, 301, 302, 303, 304, 306, 307, 309, 314, 321, 322, 326, 328, 338, 343, 347, 348, 348, 348, 355, 360, 360, 361, 366, 369, 374, 376, 381, 383, 393, 398]}}, "density_of_states": {"bin_width_cm-1": 20, "percent_of_modes": [0, 0, 1, 2, 3, 6, 9, 4, 4, 5, 4, 4, 6, 6, 10, 9, 7, 10, 8, 2]}, "mean_frequency_cm-1": 249, "mean_frequency_by_element_cm-1": {"Zn": 152, "Fe": 182, "Cr": 236, "S": 277}, "debye_temperature_of_the_mean_frequency_K": 477, "widest_gap_cm-1": 0, "zero_point_energy_meV_per_atom": 46.2, "vibrational_free_energy_meV_per_atom": {"50 K": 46, "100 K": 44, "200 K": 33, "298 K": 12, "600 K": -91, "1000 K": -287}, "vibrational_entropy_J_per_K_mol_atoms": {"50 K": 1.3, "100 K": 5.7, "200 K": 16.0, "298 K": 24.2, "600 K": 40.5, "1000 K": 53.0}, "isochoric_heat_capacity_J_per_K_mol_atoms": {"50 K": 3.2, "100 K": 10.4, "200 K": 18.9, "298 K": 21.9, "600 K": 24.1, "1000 K": 24.6}, "isochoric_specific_heat_at_298_K_J_per_g_K": 0.519, "mean_on_site_force_constant_N_per_m": {"Zn": 106, "Fe": 130, "Cr": 195, "S": 158}, "rms_displacement_along_one_axis_at_298_K_Å": {"Zn": 0.088, "Fe": 0.084, "Cr": 0.074, "S": 0.078}, "rms_displacement_along_one_axis_at_0_K_Å": {"Zn": 0.045, "Fe": 0.045, "Cr": 0.041, "S": 0.047}, "rms_displacement_by_axis_at_298_K_Å": {"Zn": {"c": 0.088, "perpendicular to c": 0.088}, "Fe": {"c": 0.085, "perpendicular to c": 0.083}, "Cr": {"c": 0.073, "perpendicular to c": 0.074}, "S": {"c": 0.078, "perpendicular to c": 0.078}}}, "ground_state": {"method": "r²SCAN", "program": "dft", "energy_above_hull_meV_per_atom": 0, "magnetic_order": "ferrimagnetic"}, "notes_on_the_results": {"notes": ["The optical frequencies at Γ are without the shift of the longitudinal modes, which takes none above the highest.", "The zone's boundary is listed only where a wave doubles the cell. The softest mode there has 42% of its kinetic energy on S, 35% on Cr and 20% on Zn, and moves the atoms mostly perpendicular to c.", "The spectrum has no gap wider than 6 cm⁻¹.", "The remaining notes are on the crystal's structure and ground state.", "In its magnetic order, a distortion strains the crystal by up to 0.3% and shifts atoms by up to 0.02 Å, which is averaged out in the structure that is given."]}, "run_times": {"this_property": ["r²SCAN single point, 419 runs (spin-polarised): from 66 s (28 atoms, 144 k-points) to 20 min (56 atoms, 72 k-points) on 16 vCPUs, summing to 42 h.", "PBEsol+U single point, 2 runs (28 atoms, 24 k-points, spin-polarised): 64 to 66 s each on 4 vCPUs (Intel Xeon).", "PBEsol+U single point, 2 runs (28 atoms, spin-polarised): 20 s (81 k-points) and 1.7 min (120 k-points) on 16 vCPUs.", "PBEsol+U search for the lowest filling of the orbitals (28 atoms, 4 k-points, spin-polarised, light settings): 3.2 min on 4 vCPUs (Intel Xeon).", "PBEsol+U relaxation (28 atoms, 32 k-points, spin-polarised, 5 steps): 79 s on 16 vCPUs (Intel Xeon).", "PBEsol+U single point with band energies, 2 runs (28 atoms, 81 k-points, spin-polarised): 81 s (bands at 22 k-points) and 2.0 min (bands at 80 k-points) on 16 vCPUs (Intel Xeon).", "PBEsol+U DFPT permittivity and Born charges with their ground state (28 atoms, 63 k-points, further k-points of its own for the field's response, spin-polarised): 18 min on 16 vCPUs (Intel Xeon).", "phonopy, phonon spectrum and thermal properties from given force constants (28 atoms): 34 s on 4 vCPUs (Intel Xeon).", "phonopy, phonon density of states from given force constants (28 atoms): 12 s on 4 vCPUs (Intel Xeon).", "phonopy, phonon dispersion from given force constants (28 atoms): 2 s on 4 vCPUs (Intel Xeon).", "Together these used 685 vCPU-hours."]}}